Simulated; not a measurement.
{"formula": "Cr2P5O15", "space_group": "P2/c", "property": "magnetic ground state among collinear orders", "method": {"name": "r²SCAN+U (U = 1 eV on Cr)", "program": "dft", "known_error": "On oxides and halides with a U in our tests, it told rightly whether a magnet has a net moment or is an antiferromagnet in 158 of 184, missed measured ordered moments by 0.3 μB on average, and gave an order to 10 of 11 that really have none. Its competing phases and elements may have used any of our builds. Put on one zero, their energies agreed within 0.13 meV per atom in nine of ten, but about one magnetic run in fifty ended in another state."}, "notes": ["The moments are spins alone, and a site's is that within a sphere whose radius is about 0.4 of its atom's shortest bond.", "In our tests on oxides, the gap in r²SCAN with a U missed measured ones by 0.5 eV on average, and was about as often too wide as too narrow."], "caution": "Some of these results are doubtful; see the notes after them.", "structure": {"cell": {"a": 5.24, "b": 8.063, "c": 13.343, "beta": 106.52}, "sites": [["Cr", "4g", 0.0767, 0.2083, 0.4695], ["P", "2e", 0, 0.4324, 0.25], ["P", "4g", 0.3523, 0.3235, 0.893], ["P", "4g", 0.5075, -0.0149, 0.8591], ["O", "2f", 0.5, 0.0934, 0.25], ["O", "4g", 0.0689, 0.3421, 0.164], ["O", "4g", 0.1549, 0.3021, 0.9523], ["O", "4g", 0.2015, 0.0112, 0.582], ["O", "4g", 0.2466, 0.4454, 0.7972], ["O", "4g", 0.3541, 0.1246, 0.4091], ["O", "4g", 0.3575, 0.155, 0.8267], ["O", "4g", 0.3668, 0.3662, 0.5518]], "relaxed_in": "r²SCAN+U (U = 1 eV on Cr)", "starting_structure": "a calculated one from the Materials Project"}, "values": {"magnetic_order": "ferromagnetic", "kind_of_order_is_decided_in_this_method": false, "net_moment_μB_per_formula_unit": 7.0, "magnetisation_T": 0.3, "site_moments_μB": {"Cr": 2.8}, "list_of_orders": [{"order": "parallel spins", "energy_meV_per_magnetic_atom": 0}, {"order": "spins opposed in none of the Cr–Cr pairs at 3.60 Å, all at 4.88 Å, none at 5.24 Å and all at 5.68 Å", "energy_meV_per_magnetic_atom": 0.5}, {"order": "spins opposed in none of the Cr–Cr pairs at 3.60 Å, all at 4.88 Å, none at 5.24 Å and none at 5.68 Å", "energy_meV_per_magnetic_atom": 0.6}, {"order": "spins opposed in none of the Cr–Cr pairs at 3.60 Å, none at 4.88 Å, none at 5.24 Å and all at 5.68 Å", "energy_meV_per_magnetic_atom": 0.8}, {"order": "spins opposed in all of the Cr–Cr pairs at 3.60 Å, none at 4.88 Å, none at 5.24 Å and none at 5.68 Å", "energy_meV_per_magnetic_atom": 79}]}, "ground_state": {"method": "r²SCAN+U", "program": "dft", "energy_above_hull_meV_per_atom": 61}, "notes_on_the_results": {"notes": ["By their coarse meshes of k-points, the list's energies can be several meV off.", "The magnetic order is undecided, since the lowest states are too close to rank with confidence. One of them has opposed spins and no net moment, and the values are for another.", "This is the lowest state found from 19 collinear starts. The list's distances and energies, per Cr, are from rougher runs with fewer k-points, on the structure relaxed from parallel spins. With the full k-points, and relaxed only where that promised a gain, the best other state lies 0.5 meV per Cr higher. In the rougher runs, an opposed order at +0.8 meV per Cr has a gap in r²SCAN+U that is 0.10 eV wider than parallel spins'. The list leaves out further states, from +1.3 up.", "The electrons with a U may settle in several states, and this is the lowest that a search found in this cell."]}}